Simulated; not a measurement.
{"formula": "CsNiTiOF5", "space_group": "Imma", "property": "relaxed structure and formation energy", "method": {"name": "r²SCAN+U (U = 2.4 eV on Ni and 1.4 eV on Ti)", "program": "dft", "known_error": "On oxides and halides with a U in our tests, it missed measured formation enthalpies by 0.03 eV per atom and volumes by 1% on average. Its competing phases and elements may have used any of our builds. Put on one zero, their energies agreed within 0.13 meV per atom in nine of ten, but about one magnetic run in fifty ended in another state."}, "notes": ["A learned potential took the relaxation's first steps, and DFT finished it. No distortion of lower symmetry was looked for, except any that an order of spins or orbitals brings, so the crystal may be unstable against one.", "The hull is built from a list of measured and predicted phases of these elements, in the same method. Most of those were relaxed by a learned potential and then loosely by DFT, which in a few left the potential's cell as it was.", "The energies of the metals with a U, and of O₂, F₂ and Cl₂, each have a shift that is fitted to measured formation enthalpies.", "In our tests on fluorides of Cr and Co, the method favoured the metal's higher valence by about 0.2 eV per metal atom, which bears on the energy above the hull.", "A label such as F1 counts that element's sites, in the structure's order.", "The formation energy is relative to bcc Cs, Ni's fitted energy, Ti's fitted energy, O₂'s fitted energy and F₂'s fitted energy.", "Our list of phases has no other structure of this formula, so none was compared.", "The relaxed crystal is itself among the listed phases, one from the Materials Project.", "Its gap is called direct or indirect in the zone of the magnetic cell, which is twice as large as the crystal's primitive cell and folds its bands.", "In our tests on five chlorides and bromides, the gap in r²SCAN with a U was up to 1.5 eV too narrow. We have tested no fluoride, whose gap may be several eV too narrow.", "r²SCAN+U can choose the wrong magnetic order, or give one to a crystal that really has none."], "values": {"formation_energy_eV_per_atom": -3.064, "energy_above_hull_meV_per_atom": 22, "band_gap_eV": 3.6, "gap_is_direct": false, "least_direct_gap_eV": 3.62, "density_g_per_cm3": 4.24, "volume_Å3_per_atom": 15.26, "magnetic_order": "antiferromagnetic", "kind_of_order_is_decided_in_this_method": true, "net_moment_μB_per_formula_unit": 0.0, "dimensions_of_bonding": 3, "is_polar": false, "nearest_neighbours_Å": {"Ti–O": 1.86, "Ti–F": 1.94, "Ni–F": 1.98, "Cs–F": 3.11}, "neighbours": {"Cs": "11 F at 3.11 to 3.63 Å and 1 O at 3.39 Å [2 more O at 3.77 Å]", "Ni": "6 F (2 at 1.98 and 4 at 2.01 Å) [NiF₆ octahedron, angles 85 to 95°]", "Ti": "2 O at 1.86 Å and 4 F at 1.94 Å [TiO₂F₄ octahedron]", "O": "2 Ti at 1.86 Å (152° apart) and 1 Cs at 3.39 Å", "F1": "2 Ni at 1.98 Å (135° apart) and 3 Cs (1 at 3.21 and 2 at 3.63 Å)", "F2": "1 Ti at 1.94 Å, 1 Ni at 2.01 Å (Ti–F–Ni 136°) and 2 Cs at 3.11 and 3.57 Å"}, "shortest_distances_of_other_pairs_Å": {"Ti–Ti": 3.6, "Ni–Ti": 3.66, "Ni–Ni": 3.66}, "lowest_mixture_of_other_formulas": [{"formula": "NiF2", "space_group": "P4_2/mnm", "share_of_atoms": 0.333, "formation_energy_eV_per_atom": -2.309, "structure_is_from": "the Materials Project"}, {"formula": "Cs2TiF6", "space_group": "P-3m1", "share_of_atoms": 0.333, "formation_energy_eV_per_atom": -3.529}, {"formula": "CsTi2O3F3", "space_group": "I4_1", "share_of_atoms": 0.333, "formation_energy_eV_per_atom": -3.42, "structure_is_from": "our own calculations"}], "energy_above_that_mixture_meV_per_atom": 22}, "structure": {"cell": {"a": 7.202, "b": 7.32, "c": 10.418}, "sites": [["Cs", "4e", 0, 0.25, 0.6195], ["Ni", "4a", 0, 0, 0], ["Ti", "4c", 0.25, 0.25, 0.25], ["O", "4e", 0, 0.25, 0.2938], ["F", "4e", 0, 0.25, 0.9274], ["F", "16j", 0.2063, 0.0618, 0.1231]], "relaxed_in": "r²SCAN+U (U = 2.4 eV on Ni and 1.4 eV on Ti)", "before_relaxation": {"source": "a calculated one from the Materials Project", "space_group": "Imma", "cell": {"a": 7.272, "b": 7.408, "c": 10.598}, "sites": [["Cs", "4e", 0, 0.25, 0.6235], ["Ni", "4a", 0, 0, 0], ["Ti", "4c", 0.25, 0.25, 0.25], ["O", "4e", 0, 0.25, 0.2925], ["F", "4e", 0, 0.25, 0.9281], ["F", "16j", 0.2064, 0.0619, 0.124]]}}, "notes_on_the_results": {"notes": ["Through its 6 F, Ni shares corners with 2 Ni (Ni–F–Ni 135°) and 4 Ti. Through its 2 O and 4 F, Ti shares corners with 4 Ni and 2 Ti (Ti–O–Ti 152°). That count leaves out Cs.", "Occupations of the d shells' natural orbitals, out of 1 for each spin, with U = 2.4 eV on Ni and 1.4 eV on Ti: Ni, majority 1.00 × 3, 0.99 × 2 and minority 1.00 × 3, 0.11, 0.09; Ti, 0.30, 0.22, 0.20, 0.19, 0.12 in both spins."]}, "run_times": {"relaxation_and_ground_state": ["The learned potential PET-OMat, first guess at the structure, which DFT may not use (18 atoms): 11 s on 4 vCPUs (Intel Xeon).", "r²SCAN+U single point, 7 runs: from 6 s (18 atoms, 3×3×3 k-mesh, light settings) to 20 s (36 atoms, 16 k-points, spin-polarised, light settings) on 4 vCPUs (AMD EPYC), summing to 82 s.", "r²SCAN+U single point, 8 runs (spin-polarised): from 10 s (18 atoms, 5×5×5 k-mesh) to 37 s (36 atoms, 72 k-points) on 16 vCPUs (Intel Xeon), summing to 3.3 min.", "r²SCAN+U relaxation (18 atoms, 48 k-points, spin-polarised, 5 steps): 12 s on 16 vCPUs (Intel Xeon).", "r²SCAN+U single point with band energies, 2 runs (36 atoms, 72 k-points, spin-polarised): 23 s (bands at 19 k-points) and 89 s (bands at 42 k-points) on 16 vCPUs.", "Together these used 92 vCPU-minutes."]}}